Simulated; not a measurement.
{"formula": "Sc3SBr7", "space_group": "P3m1", "property": "refractive index and optical absorption", "method": {"name": "r²SCAN+rVV10 by independent particles, moved to HSE06's gap, without excitons, local fields, phonons or spin–orbit coupling", "program": "dft", "known_error": "In our tests on 54 crystals with direct gaps over 1.2 eV, it missed the refractive index measured below the gap by 3% on average, while Abbe numbers were about a quarter too high, and absorption near the edge was often only half the measured."}, "notes": ["Local fields would lower the index and the absorption most for light polarised perpendicular to its layers. In our tests on four layered semiconductors, that index less the one within the layers was 0.2 to 0.6 too high, so a large birefringence may be half the real one, and a small one many times too small or of the wrong sign.", "The onsets share the error of HSE06's gap. In our tests on 150 semiconductors to which it gave 1 to 4 eV, HSE06 missed the measured gap by 0.3 eV on average, and was up to about 1 eV too narrow in ionic ones.", "The remaining notes are on the crystal's structure and ground state.", "The gap of a halide in r²SCAN+rVV10 is typically 25 to 35% too narrow, by our tests."], "caution": "Some of these results are doubtful; see the notes after them.", "values": {"refractive_index_at_long_wavelengths": 2.07, "electronic_permittivity": 4.3, "refractive_index_at_589_nm": 2.16, "refractive_index_at_589_nm_by_polarisation": {"across c": 2.19, "along c": 2.09}, "birefringence_at_long_wavelengths": 0.088, "birefringence_at_589_nm": 0.108, "abbe_number": 17, "onset_of_direct_absorption_at_1_per_μm_eV": 3.73, "onset_above_band_gap_eV": 0.09, "onset_of_direct_absorption_at_10_per_μm_eV": 4.23, "direct_absorption_at_589_nm_per_μm": 0, "efficiency_of_an_ideal_solar_cell_0.5_μm_thick_by_direct_absorption_percent": 0.5}, "structure": {"cell": {"a": 7.602, "c": 6.181}, "sites": [["Sc", "3d", 0.1591, 0.8409, 0], ["S", "1a", 0, 0, 0.2143], ["Br", "1b", "1/3", "2/3", 0.7441], ["Br", "3d", 0.4973, 0.5027, 0.2332], ["Br", "3d", 0.8356, 0.1644, 0.7447]], "relaxed_in": "r²SCAN+rVV10", "starting_structure": "a calculated one, made by putting other elements into a structure from the Materials Project or the Crystallography Open Database and relaxing it with the learned potential PET-OMat"}, "ground_state": {"method": "r²SCAN+rVV10", "program": "dft", "energy_above_hull_meV_per_atom": 23, "magnetic_order": "none"}, "notes_on_the_results": {"notes": ["Every transition is moved up by 0.84 eV, which makes the least direct gap 3.65 eV, as in HSE06. That is also its band gap, to within 0.02 eV.", "The transition across r²SCAN+rVV10's least direct gap, at Γ, is forbidden or nearly so: its Kane energy 2|p|²/m is under 0.01 eV. The first transition at that point whose mean Kane energy is 1 eV or more lies 0.95 eV higher.", "Some polarisation reaches 1 per μm at 3.71 eV, and at 3.91 eV all of them do, a spread of 0.19 eV. By axis, it is first reached at 3.71 eV across c and 3.91 eV along c.", "Up to 11 eV, the mean ε₂, smoothed by 0.1 eV, has peaks of 7.7 at 4.7 eV and 4.9 at 6.1 eV.", "Spin–orbit coupling, which is left out, narrows the least direct gap by 0.15 eV, and may move the onsets by as much."]}, "run_times": {"this_property": ["HSE06 single point with band energies (11 atoms, 36 k-points, bands at 3 k-points): 33 s on 16 vCPUs (Intel Xeon).", "r²SCAN+rVV10 single point with independent-particle optics (11 atoms, 80 k-points, 115 bands, k·p interpolation between the k-points): 96 s on 4 vCPUs (Intel Xeon).", "r²SCAN+rVV10 single point with independent-particle optics (11 atoms, 80 k-points, 1 k-point for the optics, 39 empty bands): 59 s on 4 vCPUs (Intel Xeon).", "Together these used 19 vCPU-minutes."]}}